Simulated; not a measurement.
{"formula": "CrVS3", "space_group": "R-3", "property": "relaxed structure and formation energy", "method": {"name": "r²SCAN", "program": "dft", "known_error": "On compounds other than oxides and halides in our tests, it missed measured formation enthalpies by 0.06 eV per atom and volumes by 1.6% on average. Its competing phases and elements may have used any of our builds. Put on one zero, their energies agreed within 0.13 meV per atom in nine of ten, but about one magnetic run in fifty ended in another state."}, "notes": ["A learned potential took the relaxation's first steps, and DFT finished it. No distortion of lower symmetry was looked for, except any that an order of spins or orbitals brings, so the crystal may be unstable against one.", "The hull is built from a list of measured and predicted phases of these elements, in the same method. Most of those were relaxed by a learned potential and then loosely by DFT, which in a few left the potential's cell as it was.", "In our tests the cohesive energies of 22 transition metals missed by 0.4 eV per atom on average, and a compound carries its elements' errors in proportion.", "The formation energy is relative to antiferromagnetic bcc Cr, bcc V and orthorhombic S₈.", "Its gap is called direct or indirect in the zone of the magnetic cell, which is twice as large as the crystal's primitive cell and folds its bands.", "r²SCAN can choose the wrong magnetic order, or give one to a crystal that really has none."], "caution": "Some of these results are doubtful; see the notes after them.", "structure": {"cell": {"a": 5.99, "c": 16.458}, "sites": [["Cr", "6c", 0, 0, 0.1583], ["V", "6c", 0, 0, 0.3402], ["S", "18f", -0.0153, 0.3344, 0.5822]], "relaxed_in": "r²SCAN", "before_relaxation": {"source": "a calculated one from the Alexandria database", "space_group": "R-3", "cell": {"a": 5.842, "c": 16.247}, "sites": [["Cr", "6c", 0, 0, 0.1647], ["V", "6c", 0, 0, 0.3347], ["S", "18f", 0.0007, 0.3384, 0.5833]]}}, "values": {"formation_energy_eV_per_atom": -1.109, "energy_above_hull_meV_per_atom": 31, "cohesive_energy_eV_per_atom": 4.51, "band_gap_eV": 0.52, "gap_is_direct": false, "least_direct_gap_eV": 0.56, "density_g_per_cm3": 3.88, "volume_Å3_per_atom": 17.04, "magnetic_order": "antiferromagnetic", "kind_of_order_is_decided_in_this_method": true, "net_moment_μB_per_formula_unit": 0.0, "dimensions_of_bonding": 3, "is_polar": false, "nearest_neighbours_Å": {"Cr–S": 2.38, "V–S": 2.42}, "neighbours": {"Cr": "6 S (3 at 2.38 and 3 at 2.42 Å) and 1 V at 2.99 Å [CrS₆ octahedron, angles 86 to 96°]", "V": "6 S at 2.42 Å and 1 Cr at 2.99 Å [VS₆ octahedron, angles 86 to 95°]", "S": "2 Cr at 2.38 and 2.42 Å and 2 V at 2.42 Å"}, "shortest_distances_of_other_pairs_Å": {"V–V": 3.47, "Cr–Cr": 3.47}, "lowest_mixture_of_other_formulas": [{"formula": "Cr2S3", "space_group": "R-3", "share_of_atoms": 0.5, "formation_energy_eV_per_atom": -1.044, "structure_is_from": "the Materials Project"}, {"formula": "V5S8", "space_group": "C2/m", "share_of_atoms": 0.325, "formation_energy_eV_per_atom": -1.2, "structure_is_from": "the Materials Project"}, {"formula": "V3S4", "space_group": "C2/m", "share_of_atoms": 0.175, "formation_energy_eV_per_atom": -1.304, "structure_is_from": "the Materials Project"}], "energy_above_that_mixture_meV_per_atom": 31}, "notes_on_the_results": {"notes": ["Through its 6 S, Cr shares a face with 1 V, edges with 3 Cr, and corners with 9 V. Through its 6 S, V shares a face with 1 Cr, edges with 3 V, and corners with 9 Cr.", "Another structure of this formula, one from Alexandria in space group P2_1/m, lies 20 meV per atom below the crystal. That structure has a formation energy of −1.129 eV per atom and 17.4 Å³ per atom, and is listed with 10 atoms in its primitive cell. On its own mesh of k-points, that structure's gap is 0.5 eV in r²SCAN (a full calculation may find another magnetic order, and a gap that differs by about 1 eV).", "In its magnetic order, a distortion strains the crystal by up to 1.6% and shifts atoms by up to 0.08 Å, which is averaged out in the structure that is given. Before that averaging, V has 6 S at 2.36 to 2.45 Å; Cr has 6 S at 2.36 to 2.45 Å.", "Without a U, the gap in r²SCAN of a compound with moments on an open d shell can be several times too narrow."]}, "run_times": {"relaxation_and_ground_state": ["The learned potential PET-OMat, first guess at the structure, which DFT may not use (10 atoms): 11 s on 4 vCPUs (AMD EPYC).", "r²SCAN single point, 8 runs (10 atoms): from 7 s (4×4×4 k-mesh, spin-polarised) to 14 s (5×5×5 k-mesh, spin-polarised, light settings) on 4 vCPUs (AMD EPYC), summing to 91 s.", "r²SCAN single point, 15 runs (spin-polarised): from 6 s (20 atoms, 64 k-points, light settings) to 23 s (20 atoms, 108 k-points) on 16 vCPUs (AMD EPYC), summing to 2.7 min.", "r²SCAN relaxation, 3 runs (spin-polarised): from 12 s (20 atoms, 64 k-points, 5 steps) to 32 s (20 atoms, 75 k-points, 7 steps) on 16 vCPUs (AMD EPYC), summing to 63 s.", "r²SCAN single point with band energies, 3 runs (20 atoms, 108 k-points, spin-polarised): from 18 s (bands at 15 k-points) to 46 s (bands at 230 k-points) on 16 vCPUs (AMD EPYC), summing to 96 s.", "Together these used 93 vCPU-minutes."]}}